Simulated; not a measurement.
{"formula": "Ba2TeF2", "space_group": "I4/mmm", "property": "Seebeck coefficient against doping and temperature", "of": {"carriers": "electrons"}, "method": {"name": "Boltzmann equation at a constant relaxation time, on HSE06's bands with spin–orbit coupling, as our own script fitted them to its levels and r²SCAN's", "program": "The DFT code and BoltzTraP2 26.3.1", "known_error": "In our only tests with gaps over 1 eV in r²SCAN, on three oxides and TiCoSb, whose gaps reach 2.2 eV, it fell short of all 14 measured coefficients, typically by a third."}, "notes": ["BoltzTraP2 interpolated the bands from 316 k-points that symmetry leaves distinct, and misses further points near the edges by about 1 meV.", "Each mass is that of one parabolic band with as many electrons and the same conductivity or Seebeck coefficient.", "The values without an axis are for grains of all orientations side by side.", "While one sign of carrier conducts, the coefficient depends on how the relaxation time changes with energy, and not on its length. The second set of values has scattering in proportion to the density of states, which in doped crystals missed measurements by more, nearly always falling short, and sometimes had the wrong sign.", "Doping only moves the Fermi level in the static crystal's bands, which is crude at 10²¹ per cm³. Phonon drag and polarons are left out, and whether the crystal can be so doped or so heated isn't calculated.", "The remaining notes are on the crystal's structure and ground state.", "The gap in r²SCAN+rVV10 is typically 20 to 30% too narrow, by our tests.", "With spin–orbit coupling a gap in r²SCAN+rVV10 is usually too narrow, so it needn't be nearer the real one than the gap without."], "values": {"net_doping_per_cm3": [1e+18, 1e+19, 1e+20, 1e+21], "seebeck_coefficient_microvolt_per_K": {"300 K": [-445, -252, -96, -32], "600 K": [-545, -348, -170, -64], "900 K": [-610, -413, -227, -95]}, "seebeck_coefficient_with_scattering_by_density_of_states_microvolt_per_K": {"300 K": [-388, -200, -59, -14], "600 K": [-483, -288, -115, -24], "900 K": [-540, -343, -159, -34]}, "seebeck_coefficient_by_axis_microvolt_per_K": {"a": {"300 K": [-442, -250, -94, -35], "600 K": [-543, -347, -170, -68], "900 K": [-612, -415, -230, -101]}, "c": {"300 K": [-448, -256, -98, -28], "600 K": [-547, -350, -170, -57], "900 K": [-607, -410, -222, -86]}}, "conductivity_over_relaxation_time_1e18_per_ohm_m_s": {"300 K": [0.04, 0.39, 3.7, 33], "600 K": [0.037, 0.37, 3.6, 33], "900 K": [0.036, 0.36, 3.5, 32]}, "conductivity_over_relaxation_time_by_axis_1e18_per_ohm_m_s": {"a": {"300 K": [0.037, 0.36, 3.3, 32], "600 K": [0.034, 0.33, 3.2, 31], "900 K": [0.032, 0.32, 3.1, 30]}, "c": {"300 K": [0.046, 0.46, 4.5, 37], "600 K": [0.045, 0.44, 4.3, 36], "900 K": [0.043, 0.43, 4.2, 35]}}, "fermi_level_above_the_conduction_band_bottom_eV": {"300 K": [-0.07, 0.0, 0.1, 0.41], "600 K": [-0.19, -0.07, 0.08, 0.4], "900 K": [-0.34, -0.16, 0.04, 0.38]}, "conductivity_mass_in_electron_masses": {"300 K": [0.71, 0.71, 0.76, 0.84], "600 K": [0.76, 0.76, 0.79, 0.86], "900 K": [0.79, 0.79, 0.81, 0.89]}, "seebeck_mass_in_electron_masses": {"300 K": [0.68, 0.69, 0.74, 1.1], "600 K": [0.74, 0.75, 0.79, 1.1], "900 K": [0.82, 0.83, 0.87, 1.1]}, "highest_power_factor_over_relaxation_time_1e10_W_per_m_K2_s": {"300 K": 3.7, "600 K": 14, "900 K": 29}, "doping_at_that_power_factor_per_cm3": {"300 K": 7e+20, "600 K": 8e+20, "900 K": 1e+21}, "seebeck_coefficient_at_that_power_factor_microvolt_per_K": {"300 K": -40, "600 K": -72, "900 K": -95}, "with_a_coefficient_of_at_least_100_microvolt_per_K": {"highest_power_factor_over_relaxation_time_1e10_W_per_m_K2_s": {"300 K": 3.5, "600 K": 12, "900 K": 28}, "doping_at_that_power_factor_per_cm3": {"300 K": 6e+19, "600 K": 4e+20, "900 K": 9e+20}, "seebeck_coefficient_at_that_power_factor_microvolt_per_K": {"300 K": -125, "600 K": -101, "900 K": -101}}, "gap_of_these_bands_eV": 2.93}, "structure": {"cell": {"a": 4.364, "c": 13.847}, "sites": [["Ba", "4e", 0, 0, 0.3568], ["Te", "2a", 0, 0, 0], ["F", "4d", 0, 0.5, 0.25]], "relaxed_in": "r²SCAN+rVV10", "starting_structure": "a calculated one from the Alexandria database"}, "ground_state": {"method": "r²SCAN+rVV10", "program": "dft", "energy_above_hull_meV_per_atom": 0, "magnetic_order": "none"}, "notes_on_the_results": {"notes": ["The bands are r²SCAN's, corrected by a fit to HSE06's own levels at 50 k-points. Near the edges the fit misses a point that is left out of it by about 1 meV, on average.", "The bands have a gap of 2.93 eV, against a gap of 2.47 eV in r²SCAN with spin–orbit coupling.", "Within 0.3 eV of their bottom, the conduction bands have minima at the zone-boundary point k = (0, 0, 1) (one valley) and at the zone-boundary point k = (0, 0, 1) (one valley, 0.25 eV higher). Here k is in the reciprocal axes of the conventional cell. Valleys with a barrier of under 15 meV between them count as one.", "The highest power factor is sought among the dopings of 10¹⁷ to 10²¹ per cm³ that give the coefficient the carriers' own sign, and leave the Fermi level within 0.5 eV of the gap. At 900 K it is still rising at one of those limits. At 300, 600 and 900 K its coefficient is under 100 μV/K in size, so the carriers' own conduction of heat would leave a poor thermoelectric."]}, "run_times": {"this_property": ["r²SCAN single point, 2 runs (5 atoms): 5 s (64 k-points) and 7 s (288 k-points) on 4 vCPUs (AMD EPYC).", "r²SCAN single point with band energies, 4 runs (5 atoms, 64 k-points): from 5 s (bands at 13 k-points) to 7 s (bands at 55 k-points) on 4 vCPUs (AMD EPYC), summing to 22 s.", "r²SCAN+SOC single point with band energies, 3 runs (5 atoms, 64 k-points): from 9 s (bands at 12 k-points) to 24 s (bands at 24 k-points) on 4 vCPUs, summing to 47 s.", "r²SCAN+SOC single point with band energies, 2 runs (5 atoms, 64 k-points): 15 s (bands at 124 k-points) and 15 s (bands at 162 k-points) on 16 vCPUs (AMD EPYC).", "Gaussian-process model of a hybrid's correction to the bands, 3 runs: 1 to 2 s each on 4 vCPUs (Intel Xeon), summing to 5 s.", "HSE06+SOC single point with band energies, 2 runs (5 atoms, 75 k-points, light settings): 47 s (bands at 21 k-points) and 49 s (bands at 17 k-points) on 16 vCPUs (AMD EPYC).", "BoltzTraP2, band interpolation and Boltzmann transport (5 atoms, 5 bands, 316 irreducible k-points): 5 s on 4 vCPUs (Intel Xeon).", "BoltzTraP2, band interpolation and search for valleys (5 atoms, 5 bands, 316 irreducible k-points): 3 s on 4 vCPUs (Intel Xeon).", "Together these used 40 vCPU-minutes."]}}